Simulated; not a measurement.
{"formula": "SrZn2AlGe", "space_group": "Imm2", "property": "surface energy and work function", "of": {"face": "(1 1 2)", "terminations": ["Zn, with SrZnAl at 0.64 Å beneath it as cut", "Ge, with SrZnAl at 0.58 Å beneath it as cut"]}, "method": {"name": "r²SCAN on a slab", "program": "dft", "known_error": "In our r²SCAN tests, work functions were 0.2 eV too low on average and up to 0.7 (37 faces of 16 crystals), and five elements' mean surface energies within 21% of measurement; compounds' are untested."}, "notes": ["The surface stress is rough: in our test on one face of a metal, it went from 0.8 to 1.9 N/m with the mesh and the thickness.", "The slab's two sides differ, so its energy and stress are their means, and any pair of numbers is in the order of the terminations.", "The slab is bare and stoichiometric. A learned potential (PET-OMat) chose its cut and starting positions, from which r²SCAN relaxed it, with its middle held. A reconstruction may have been missed, and no other thickness was tried."], "structure": {"cell": {"a": 4.198, "b": 4.29, "c": 11.145}, "sites": [["Sr", "2a", 0, 0, 0], ["Zn", "2a", 0, 0, 0.3808], ["Zn", "2b", 0, 0.5, 0.7517], ["Al", "2b", 0, 0.5, 0.2513], ["Ge", "2a", 0, 0, 0.61]], "relaxed_in": "r²SCAN", "starting_structure": "a calculated one from the Alexandria database", "slab": {"atoms": 30, "thickness_A": 15.9, "surface_cell": {"a": 6.0, "b": 6.33, "gamma": 90.6}}}, "values": {"mean_surface_energy_J_per_m2": 0.88, "work_function_eV": [3.5, 4.07], "mean_tensile_surface_stress_averaged_over_directions_N_per_m": 1.1, "outer_atoms_move_out_from_slab_middle_A": [{"Zn": -0.24}, {"Ge": 0.02}]}, "ground_state": {"method": "r²SCAN", "program": "dft", "energy_above_hull_meV_per_atom": 11, "magnetic_order": "none"}, "notes_on_the_results": {"notes": ["The cut breaks 10.5 Sr–Zn (3.28 to 3.50 Å), 5.3 Sr–Al (3.48 to 3.53 Å), 5.3 Sr–Ge (3.24 Å), 2.6 Al–Ge (2.62 Å), 2.6 Zn–Al (2.59 Å), 2.6 Zn–Ge (2.66 Å) and 2.6 Zn–Zn (2.55 Å) bonds per nm², besides 5.3 Zn–Al (3.00 Å) contacts, for the two new faces together."]}, "run_times": {"this_property": ["The learned potential PET-OMat, first guess at the structure, which DFT may not use (5 atoms): 9 s on 4 vCPUs (AMD EPYC).", "The learned potential PET-OMat, screening and relaxations of candidate slabs, 3 runs (at most 112 atoms): from 21 s (1 face) to 2.0 min (12 faces) on 16 vCPUs, summing to 3.1 min.", "r²SCAN relaxation in a fixed cell, 5 runs (cell with vacuum): from 27 s (15 atoms, 81 k-points, 5 steps) to 1.8 min (30 atoms, 36 k-points, 8 steps) on 16 vCPUs, summing to 5.4 min.", "r²SCAN single point, 8 runs: from 21 s (15 atoms, 169 k-points, cell with vacuum) to 1.9 min (40 atoms, 63 k-points, cell with vacuum) on 16 vCPUs (AMD EPYC), summing to 7.3 min.", "r²SCAN single point, 2 runs (5 atoms): 55 s (2,025 k-points) and 55 s (2,028 k-points) on 4 vCPUs (AMD EPYC).", "Together these used 4.3 vCPU-hours.", "These runs were for 5 cuts of its faces together."]}}